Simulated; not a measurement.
{"formula": "Sr2Pd3CuSi2", "space_group": "P3m1", "property": "electric field gradients and quadrupole couplings", "method": {"name": "r²SCAN", "program": "our DFT code", "known_error": "In our tests on 74 crystals, 83 quadrupole couplings of various elements lay typically 10% from the measured ones, and within 25% four times in five, though small ones can be far off."}, "notes": ["The gradients are for atoms at rest. Vzz is the tensor's principal value of largest size. A coupling is the size of eQVzz/h, for the isotope's tabulated quadrupole moment Q (Stone, IAEA, INDC(NDS)-0833, 2021). A site's number counts its element's sites in the structure's order."], "caution": "Some of these results are doubtful; see the notes after them.", "structure": {"cell": {"a": 4.252, "c": 10.639}, "sites": [["Sr", "1a", 0, 0, 0], ["Sr", "1b", "1/3", "2/3", 0.4977], ["Pd", "1a", 0, 0, 0.2971], ["Pd", "1a", 0, 0, 0.7123], ["Pd", "1b", "1/3", "2/3", 0.1964], ["Cu", "1b", "1/3", "2/3", 0.7846], ["Si", "1c", "2/3", "1/3", 0.2466], ["Si", "1c", "2/3", "1/3", 0.7435]], "relaxed_in": "r²SCAN", "starting_structure": "a calculated one from the Open Quantum Materials Database"}, "values": {"sites": {"Sr1": {"Vzz_1e21_V_per_m2": -8.67, "asymmetry": 0.0, "isotope": "87Sr", "quadrupole_coupling_size_MHz": 63.9, "highest_NQR_line_MHz": 10.7}, "Sr2": {"Vzz_1e21_V_per_m2": -6.76, "asymmetry": 0.0, "isotope": "87Sr", "quadrupole_coupling_size_MHz": 49.8, "highest_NQR_line_MHz": 8.31}, "Pd1": {"Vzz_1e21_V_per_m2": 9.71, "asymmetry": 0.0, "isotope": "105Pd", "quadrupole_coupling_size_MHz": 155, "highest_NQR_line_MHz": 46.5}, "Pd2": {"Vzz_1e21_V_per_m2": 11.2, "asymmetry": 0.0, "isotope": "105Pd", "quadrupole_coupling_size_MHz": 178, "highest_NQR_line_MHz": 53.5}, "Pd3": {"Vzz_1e21_V_per_m2": 9.38, "asymmetry": 0.0, "isotope": "105Pd", "quadrupole_coupling_size_MHz": 150, "highest_NQR_line_MHz": 44.9}, "Cu": {"Vzz_1e21_V_per_m2": 7.12, "asymmetry": 0.0, "Vzz_axis": "along c", "isotope": "63Cu", "quadrupole_coupling_size_MHz": 37.9, "highest_NQR_line_MHz": 18.9}, "Si1": {"Vzz_1e21_V_per_m2": 3.75, "asymmetry": 0.0}, "Si2": {"Vzz_1e21_V_per_m2": 3.38, "asymmetry": 0.0}}}, "ground_state": {"method": "r²SCAN", "program": "our DFT code", "energy_above_hull_meV_per_atom": 61, "magnetic_order": "none"}, "notes_on_the_results": {"notes": ["By Löwdin's projections, Cu's d orbitals hold 9.73 electrons, and dxy + dx²−y² − (dxz + dyz)/2 − dz² is −0.05, with z along the axis of Vzz. These counts move charge from anions to cations, so they compare only between sites with like neighbours, and to about 0.03 electron. A positive imbalance makes Vzz more positive, but uneven p orbitals, which aren't counted, often outweigh it.", "The gradient at Pd1, Pd2 and Pd3 is what is left of large parts that cancel. In our repeats of gradients over 0.3 × 10²¹ V/m² that passed our other checks, our DFT code's and VASP's sizes differed by over a quarter at 3 of 36 sites of Pd and 12 of 55 of Pt.", "At Sr1, Sr2, Pd1, Pd2, Pd3, Si1 and Si2, a coarser mesh of k-points may change the gradient by up to a quarter, or by 0.04 × 10²¹ V/m² where it is small."]}, "run_times": {"this_property": ["Our DFT code, r²SCAN single point with electric field gradients (8 atoms, 2,888 k-points): 31 s on 16 vCPUs (AMD EPYC).", "Our DFT code, r²SCAN single point with electric field gradients (8 atoms, 1,125 k-points): 47 s on 4 vCPUs (AMD EPYC).", "Our DFT code, r²SCAN single point (8 atoms, 576 k-points): 37 s on 4 vCPUs (AMD EPYC).", "Together these used 14 vCPU-minutes."]}}